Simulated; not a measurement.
{"formula": "Mg2NbRh2", "space_group": "Cmmm", "property": "Bader charges", "method": {"name": "r²SCAN, with Bader's analysis of the density", "program": "our DFT code", "known_error": "In our tests on over 100 crystals, our DFT code's and VASP's mean charges of an element differed by 0.01 e in the median, and by about 0.3 e at most, in perchlorates, where our DFT code's match a calculation with all the electrons."}, "notes": ["A Bader charge is not an oxidation state: in a salt it's usually smaller, and in an alloy it also counts how the atoms share the space.", "Our own script averages the atoms' charges, and gives any maximum of the density on a bond between two like atoms of a non-metal or metalloid to those atoms.", "Electrons between the atoms, as in an electride, count as an atom's unless the density has a maximum there."], "values": {"mean_charges_e": {"Mg": 1.25, "Nb": 1.25, "Rh": -1.87}, "mean_basin_volumes_Å3": {"Mg": 10.6, "Nb": 13.0, "Rh": 26.7}}, "structure": {"cell": {"a": 3.031, "b": 19.268, "c": 3.001}, "sites": [["Mg", "4i", 0, 0.1745, 0], ["Nb", "2a", 0, 0, 0], ["Rh", "4j", 0, 0.4129, 0.5]], "relaxed_in": "r²SCAN", "starting_structure": "a calculated one from the Alexandria database"}, "ground_state": {"method": "r²SCAN", "program": "our DFT code", "energy_above_hull_meV_per_atom": 95, "magnetic_order": "none"}, "run_times": {"this_property": ["Our DFT code, r²SCAN single point with Bader charges (5 atoms, 1,040 k-points): 25 s on 4 vCPUs (Intel Xeon)."]}}